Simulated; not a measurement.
{"formula": "LaPd5As2", "space_group": "Immm", "property": "relaxed structure and formation energy", "method": {"name": "r²SCAN", "program": "dft", "known_error": "On compounds other than oxides and halides in our tests, it missed measured formation enthalpies by 0.06 eV per atom and volumes by 1.6% on average. Its competing phases and elements may have used any of our builds. Put on one zero, their energies agreed within 0.13 meV per atom in nine of ten, but about one magnetic run in fifty ended in another state."}, "notes": ["A learned potential took the relaxation's first steps, and DFT finished it. No distortion of lower symmetry was looked for, except any that an order of spins or orbitals brings, so the crystal may be unstable against one.", "The hull is built from a list of measured and predicted phases of these elements, in the same method. Most of those were relaxed by a learned potential and then loosely by DFT, which in a few left the potential's cell as it was.", "In our tests the cohesive energies of 22 transition metals missed by 0.4 eV per atom on average, and a compound carries its elements' errors in proportion.", "The states at the Fermi level are averaged over about 0.1 eV.", "A label such as Pd1 counts that element's sites, in the structure's order.", "The formation energy is relative to double hcp La, fcc Pd (ferromagnetic in r²SCAN, unlike the real metal; the moments lower that metal by about 10 meV per Pd atom) and black As (not its usual form).", "Our list of phases has no other structure of this formula, so none was compared."], "values": {"formation_energy_eV_per_atom": -0.711, "energy_above_hull_meV_per_atom": 34, "cohesive_energy_eV_per_atom": 4.48, "band_gap_eV": 0.0, "states_at_fermi_level_per_eV_per_atom": 0.56, "unenhanced_sommerfeld_coefficient_mJ_per_K2_per_mol_of_atoms": 1.33, "density_g_per_cm3": 9.47, "volume_Å3_per_atom": 17.98, "magnetic_order": "none", "dimensions_of_bonding": 3, "is_polar": false, "nearest_neighbours_Å": {"Pd–As": 2.4, "La–As": 3.19}, "neighbours": {"La": "4 As at 3.19 Å and 14 Pd (8 at 3.36, 2 at 3.58 and 4 at 3.65 Å)", "Pd1": "2 As at 2.40 Å (180° apart), 8 Pd at 2.89 Å and 2 La at 3.58 Å", "Pd2": "3 As (1 at 2.40 and 2 at 2.69 Å), 6 Pd at 2.76 to 2.97 Å and 3 La (2 at 3.36 and 1 at 3.65 Å)", "As": "7 Pd (3 at 2.40 and 4 at 2.69 Å) and 2 La at 3.19 Å"}, "lowest_mixture_of_other_formulas": [{"formula": "LaPd4As2", "space_group": "P4_2/mnm", "share_of_atoms": 0.651, "formation_energy_eV_per_atom": -0.829, "structure_is_from": "Alexandria"}, {"formula": "La2Pd21As6", "space_group": "Fm-3m", "share_of_atoms": 0.279, "formation_energy_eV_per_atom": -0.547, "structure_is_by_analogy": true}, {"formula": "La2Pd8As", "space_group": "Amm2", "share_of_atoms": 0.07, "formation_energy_eV_per_atom": -0.758, "structure_is_by_analogy": true}], "energy_above_that_mixture_meV_per_atom": 34}, "structure": {"cell": {"a": 4.18, "b": 7.157, "c": 9.618}, "sites": [["La", "2a", 0, 0, 0], ["Pd", "2d", 0.5, 0, 0.5], ["Pd", "8l", 0, 0.1927, 0.351], ["As", "4j", 0.5, 0, 0.2501]], "relaxed_in": "r²SCAN", "before_relaxation": {"source": "a calculated one from the Alexandria database", "space_group": "Immm", "cell": {"a": 4.194, "b": 7.247, "c": 9.656}, "sites": [["La", "2a", 0, 0, 0], ["Pd", "2d", 0.5, 0, 0.5], ["Pd", "8l", 0, 0.1925, 0.3503], ["As", "4j", 0.5, 0, 0.2488]]}}, "notes_on_the_results": {"notes": ["Through its 4 As, La shares edges with 2 La and 4 Pd, and corners with 20 Pd. Through its 2 As, Pd1 shares corners with 4 La and 12 Pd (Pd–As–Pd 69 to 114°). Through its 3 As, Pd2 shares edges with 1 La and 3 Pd, and corners with 4 La and 12 Pd (Pd–As–Pd 69 to 138°).", "The relaxed crystal is itself among the listed phases, one from Alexandria.", "No lower state came from starting with parallel spins."]}, "run_times": {"relaxation_and_ground_state": ["The learned potential PET-MAD, first guess at the structure, which DFT may not use (8 atoms): 17 s on 4 vCPUs (AMD EPYC).", "r²SCAN single point, 5 runs (8 atoms): from 11 s (72 k-points, spin-polarised) to 24 s (720 k-points) on 4 vCPUs (AMD EPYC), summing to 83 s.", "r²SCAN relaxation (8 atoms, 288 k-points, 6 steps): 15 s on 16 vCPUs (AMD EPYC).", "r²SCAN single point with band energies (8 atoms, 288 k-points, bands at 244 k-points): 13 s on 16 vCPUs (AMD EPYC).", "Together these used 14 vCPU-minutes."]}}